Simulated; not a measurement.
{"step": "HI* → H* + I*", "covered_by": "I*, 9 in the cell, or 6.7 a nm²", "face": "Mo₃Si(110)", "about": "Part of a network of reactions for the thermal atomic layer deposition of Mo3Si on itself. The slab was cut from the crystal at rev-vdW-DF2's lattice (a = 4.891 Å), and is 6.7 Å thick, with its lowest 44% of atoms held and Si outermost. In rev-vdW-DF2 it had the lowest surface energy of 15 endings of 5 low-index faces that aren't polar, each in its smallest cell, at chemical potentials midway between those of the film's equilibria with its two neighbouring solids. In rev-vdW-DF2's tests of this slab with Cl, CO and an adatom, a finer k-mesh than the energies' moved an energy of adsorption by up to 0.008 eV (0.5%), a wider cell (where the site was the same) by 0.005 eV (0.3%), and more held layers by 0.05 eV (3.1%), where the percentages are of those energies' mean size.", "method": "Plane-wave PAW DFT in our DFT code. rev-vdW-DF2 made the structures and vibrations, from starts that learned potentials proposed, and r²SCAN+rVV10, optB88-vdW and RPBE are single points on those structures. optB88-vdW is close kin to rev-vdW-DF2, so their agreement shows little. RPBE has no dispersion, so it binds large fragments too weakly, to the slab and to each other. A star marks what is adsorbed. Energies are electronic, with no zero-point energy unless they say so. PET-MAD ran with D3 dispersion. The slab is Mo48Si24, with its lowest 32 atoms held, in a cell of 1.35 nm² by 25 Å, with a dipole correction. Its k-mesh is 2×2 shifted for structures and 3×3 shifted for energies, which are extrapolated from a Gaussian smearing of 0.2 eV. Each energy had a search for lower electronic states. rev-vdW-DF2's also tested for a magnet, and the other methods have spin only where it found one. In a bond or a structure the slab's atoms are marked (s) and the layer's (l), and z is from the slab's highest atom under the layer alone. Atoms count as bonded within 1.22 times the sum of their covalent radii plus 0.1 Å, and hollows of different stacking aren't told apart. Wavenumbers are with the slab held still, so by the reduced mass the stretch of a bond to one of its atoms is too low, by up to about half where that atom is much the lighter. The layer is held still too, so the stretch of a heavy atom's bond to one of its light atoms can be several times too low. The layer's copies are spectators, and whatever the equation names is added to them. Every structure has that same count, which stay whole on the slab but are arranged anew, and its energy is taken against the layer alone, as its own search arranged it, which needn't be the lowest way. What is added can squeeze the spectators into the rest of a small cell, which can cost more than on a wide face at this coverage. Only a metal atom that is added, bare or in a complex, may bond to spectators, and not if one of its ligands is their like. Any other bond to one counts as another species, and so as another step. Whether such a layer would form, or last at a process's temperature, isn't tested here. Each reactant and product is at its lowest found, in a cell of its own with the whole layer.", "the_layer_alone_in_rev-vdW-DF2": {"copies_by_their_bonds": {"I to 1 Mo and 1 Si": 7, "I to 1 Mo": 1, "I to 1 Si": 1}}, "search": "The learned potential PET-MAD began 18 scans and 40 guesses with the bonds half made, tried tops in 112 further arrangements of the spectators, and refined the lowest. DFT tried 2 of its lowest paths, and a lower one may exist. Moves between sites, of the spectators too, are taken to be faster than the step.", "known_errors": ["Against 15 barriers of small molecules on Ru, Rh, Ir and NiAl, derived from measurements (three are those of functionals that match molecular beams, one of them RPBE), the mean absolute error was 0.41 eV (46% of the mean size) in rev-vdW-DF2, 0.50 (55%) in r²SCAN+rVV10, 0.35 (39%) in optB88-vdW and 0.16 (18%) in RPBE. On average rev-vdW-DF2 put the 7 from the gas 0.56 eV (77%) too low, the 5 splittings on the surface 0.29 eV (31%) too low and the 3 recombinations 0.28 eV (22%) too high. In rev-vdW-DF2, 29 differences between them of over 0.2 eV (0.87 on average) were 58% off, and 86% had the right sign. So rev-vdW-DF2 missed our pass mark (0.2 eV and 25%, with differences under 50% off and 85% right in sign). RPBE met it. Trends between faces are barely tested. No measured case had a halogen, a precursor or a large ligand, or was on Mo or a silicide.", "That check is of clean faces. Among spectators only two values were checked, water's binding among O on Ru and CO's barrier to burning among O on Rh (with 0.44 of a layer, against the measured 0.5), and the mean absolute error was 0.18 eV (20% of the mean size) in rev-vdW-DF2, 0.33 (37%) in r²SCAN+rVV10, 0.18 (21%) in optB88-vdW and 0.27 (30%) in RPBE. These are too few for a pass.", "A lower arrangement may exist. A fragment that is no step's reactant has seldom had such a start.", "Of 161 random states and tops on covered faces, a search twice as long from another seed found one lower by over 0.1 eV for 29 (18%), by 1.12 eV at most, and only a higher one for 25. It found one for 1 of the 2 that had none.", "In 14 random cases with no spin in the narrower cells, VASP's r²SCAN+rVV10 gave the saddles' heights over their two ends within 0.008 eV of this program's on average (1.0% of their mean size), and 0.04 eV at worst."], "outcome": "The top is a saddle that was converged on DFT's forces, with a negative curvature along its mode. DFT relaxations from its two sides gave the structures before and after it. Those could stop at 0.05 eV/Å, so either may be a shelf and no true minimum.", "top_above_the_reactants_eV": {"covered": {"rev-vdW-DF2": 0.44, "r²SCAN+rVV10": 0.52, "optB88-vdW": 0.45, "RPBE": 0.89, "range": "0.45 eV, 78% of their mean size (0.08 eV without RPBE)"}, "clean": {"rev-vdW-DF2": 0.1, "r²SCAN+rVV10": 0.12, "optB88-vdW": 0.11, "RPBE": 0.12}}, "top_above_the_free_molecule_eV": {"covered": {"rev-vdW-DF2": 0.16, "r²SCAN+rVV10": 0.22, "optB88-vdW": 0.11, "RPBE": 0.95, "range": "0.84 eV, 233% of their mean size (0.11 eV without RPBE)", "signs": "agree"}, "clean": {"rev-vdW-DF2": -0.44, "r²SCAN+rVV10": -0.44, "optB88-vdW": -0.44, "RPBE": 0.1}}, "top_above_the_products_eV": {"covered": {"rev-vdW-DF2": 0.66, "r²SCAN+rVV10": 0.7, "optB88-vdW": 0.57, "RPBE": 0.49, "range": "0.21 eV, 35% of their mean size (0.13 eV without RPBE)"}, "clean": {"rev-vdW-DF2": 1.08, "r²SCAN+rVV10": 1.17, "optB88-vdW": 1.06, "RPBE": 1.02}}, "reaction_energy_eV": {"covered": {"rev-vdW-DF2": -0.22, "r²SCAN+rVV10": -0.18, "optB88-vdW": -0.12, "RPBE": 0.4, "range": "0.62 eV, 270% of their mean size (0.10 eV without RPBE)", "signs": "differ, but only by RPBE's"}, "clean": {"rev-vdW-DF2": -0.98, "r²SCAN+rVV10": -1.04, "optB88-vdW": -0.95, "RPBE": -0.89}}, "rise_of_the_top_from_the_clean_face_eV": {"rev-vdW-DF2": 0.61, "r²SCAN+rVV10": 0.65, "optB88-vdW": 0.55, "RPBE": 0.85, "range": "0.30 eV, 45% of their mean size (0.10 eV without RPBE)", "signs": "agree"}, "rates": {"about": "By transition-state theory, at kT/h over the highest in free energy of the top and the two sides, with no tunnelling, diffusion or count of equivalent paths. Where two fragments meet, a constant is per site, and is to be multiplied by both coverages. The adsorbate's atoms vibrate harmonically on a rigid slab, with imaginary modes and those under 50 cm⁻¹ raised to that, which understates the entropy of what is loosely bound. They leave out the layer's own vibrations and the entropy of its arrangements.", "°C": [200, 300, 400], "forward": {"rev-vdW-DF2_zero_point_change_to_the_top_eV": -0.03, "rev-vdW-DF2_prefactor_over_the_top_at_300_°C_per_s": "4.5e+12", "log10_rate_constant_per_s": {"rev-vdW-DF2": [8.2, 9.0, 9.6], "r²SCAN+rVV10": [7.4, 8.3, 9.0], "optB88-vdW": [8.1, 8.9, 9.5], "RPBE": [3.4, 5.1, 6.2], "range": [4.8, 3.9, 3.4], "range_without_RPBE": [0.8, 0.7, 0.6]}}, "backward": {"rev-vdW-DF2_zero_point_change_to_the_top_eV": -0.07, "rev-vdW-DF2_prefactor_over_the_top_at_300_°C_per_s": "3.6e+13", "log10_rate_constant_per_s": {"rev-vdW-DF2": [7.2, 8.4, 9.2], "r²SCAN+rVV10": [6.7, 8.0, 8.9], "optB88-vdW": [8.2, 9.2, 9.9], "RPBE": [9.0, 9.8, 10.5], "range": [2.3, 1.8, 1.6], "range_without_RPBE": [1.5, 1.2, 1.0]}}, "from_the_gas": {"about": "Of an ideal gas that is trapped at every collision, and then either leaves or takes this step, on 15 sites a nm². It assumes a free way to where the path begins, which may be a ready hole in the layer, so the real chance may be orders of magnitude lower.", "collisions_per_site_and_s_at_10_Pa": [7100.0, 6500.0, 6000.0], "log10_chance_per_collision_if_the_way_in_is_free": {"rev-vdW-DF2": [-3.9, -3.5, -3.2], "r²SCAN+rVV10": [-4.5, -4.0, -3.6], "optB88-vdW": [-3.4, -3.1, -2.8], "RPBE": [-12.3, -10.4, -9.1], "range": [8.9, 7.3, 6.3], "range_without_RPBE": [1.1, 0.9, 0.8]}}}, "in_rev-vdW-DF2": {"apart": {"HI*": "it lies clear of the slab", "H*": "H to 3 Mo", "I*": "I to 1 Si"}, "along_the_path": {"before": {"eV_against_the_top_on_the_structures_mesh": -0.28, "parting_I1–H2_Å": 1.65, "bonded": "no bond to the slab"}, "top": {"eV_against_the_top_on_the_structures_mesh": 0.0, "parting_I1–H2_Å": 2.44, "bonded": "H to 1 Si"}, "after": {"eV_against_the_top_on_the_structures_mesh": -0.66, "parting_I1–H2_Å": 3.08, "bonded": "I to 1 Si; H to 2 Mo"}}, "at_the_top": {"bonds_to_the_slab_Å": {"H2–Si(s)": [1.58]}, "bader_charge_e": -0.8, "bader_charges_e": {"I1": -0.35, "H2": -0.46}, "work_function_eV": {"the_layer_alone": 4.97, "with_it": 5.32}, "wavenumbers_cm-1": "559i 35 48 57 497 1530", "to_the_nearest_spectators_Å": ["I1–I(l) 3.60", "I1–I(l) 3.75", "I1–I(l) 3.75"], "structure_Å": "I1 0.00 0.00 3.48; H2 -0.60 0.14 1.12; Si(s) 0.23 -0.10 -0.21; I(l) -2.60 1.92 1.90; I(l) 2.80 -1.90 1.86; I(l) -0.90 -3.25 1.84"}}, "notes": ["HI* is bound differently on the clean face (I to 1 Mo), so the two faces' values are of unlike states."], "doubts": ["The barrier to getting through the layer from the gas has no estimate here, and may be what limits this step.", "Some of these results are doubtful; see the notes after them."], "notes_on_the_results": {"doubts": ["In rev-vdW-DF2 1 of 4 starts of HI* on the clean face didn't stay as they were. The lowest of those became H* + I*, 0.94 eV below the given state, which may be short-lived."]}, "run_times": ["a search for a fragment's layers with the learned potential PET-MAD (84 atoms): 1,198 s on 16 vCPUs (AMD EPYC).", "anneals by molecular dynamics, and relaxations with a learned potential, and not DFT (81 atoms): 72 s on one shared H100.", "relaxations with a learned potential, and not DFT (81 atoms): 2 s on one shared H100.", "rev-vdW-DF2 relaxation of a slab in our DFT code, 5 runs (81 atoms): 75 to 107 s each on 16 vCPUs (AMD EPYC).", "rev-vdW-DF2 single point on a slab in our DFT code, with a search for lower electronic states, 4 runs (81 to 83 atoms): 102 to 905 s each on 16 vCPUs (AMD EPYC, Intel Xeon).", "a search for a fragment's poses with the learned potential PET-MAD (74 atoms): 96 s on 16 vCPUs (AMD EPYC).", "a search for a step's saddles with the learned potential PET-MAD, 2 runs (74 to 83 atoms): 527 to 1,541 s each on 16 vCPUs (AMD EPYC).", "a search for a fragment's poses among spectators with the learned potential PET-MAD (83 atoms): 285 s on 16 vCPUs (AMD EPYC).", "rev-vdW-DF2 search for a saddle and its ends in our DFT code, with the learned potential PET-MAD choosing the steps (83 atoms): 596 s on 16 vCPUs (AMD EPYC).", "r²SCAN+rVV10 single point on a slab in our DFT code, with a search for lower electronic states, 2 runs (81 to 83 atoms): 167 to 507 s each on 16 vCPUs (AMD EPYC, Intel Xeon).", "optB88-vdW single point on a slab in our DFT code, with a search for lower electronic states, 2 runs (81 to 83 atoms): 52 to 137 s each on 16 vCPUs (AMD EPYC, Intel Xeon).", "RPBE single point on a slab in our DFT code, with a search for lower electronic states, 2 runs (81 to 83 atoms): 78 to 91 s each on 16 vCPUs (Intel Xeon).", "rev-vdW-DF2 force constants of an adsorbate by finite differences in our DFT code (83 atoms): 548 s on 16 vCPUs (Intel Xeon)."]}